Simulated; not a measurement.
{"material": "amorphous Si₂N₂O", "defect": "Mo in place of Si", "method": "These results are calculated by density functional theory, in the hybrid HSE06 unless a key names another functional. The film is modelled by 6 periodic cells, with no surface, which were chosen from 32 for a low energy, a wide gap and few dangling bonds. First the learned potential PET-MAD-S 1.6 quenched 1 from the melt at about 60 K/ps, with springs to keep hot anions from pairing; learned NEP potentials quenched 5 from the melt at about 4 K/ps and a chosen density, with springs against gas molecules, and the learned PET-MAD-S 1.6 annealed those. r²SCAN then aged each by keeping whichever of over 100 local disturbances lowered it, and r²SCAN+rVV10 relaxed it to zero stress. Plain r²SCAN then relaxed its atoms once more. Each site is a random Si atom of a cell. The film only relaxes about the defect, and isn't melted or annealed with it, so an impurity that was there during growth may be bonded otherwise. Our plane-wave PAW DFT code relaxed each charge at fixed volume and spin, first in r²SCAN (500 eV) from distorted starts and from the neighbouring charges' structures, and then in HSE06 (450 eV) from the best of those, at the k-point (¼, ¼, ¼), with Γ too for the band edges. Spin–orbit coupling and zero-point motion are left out. Charged cells have Kumagai and Oba's correction, and vertical levels that of Gake et al., both in our own code, with the film's dielectric constants from perturbation theory in r²SCAN, at Γ in one to three of its cells.", "known_error": "In our tests, mostly on vacancies, H and main-group guests in oxides and nitrides, a site's thermodynamic level in HSE06 moved by 0.05 eV in VASP at the same structures (root mean square), by 0.2 in a cell four times as large, and by 0.2 with 60% more starts, which moved a mean of six sites by 0.1. Most hardly moved, and a few by 1 eV or more. Those starts moved HSE06's vertical levels by 0.4 eV, and formation energies in both HSE06 and r²SCAN by 0.2, apart from two sites in Si₃N₄. Where we compared them, HSE06's gaps of such cells lay from about 1.5 eV under measured ones (SiO₂ and AlN) to about 1 over (Nb₂O₅), so whether a level near an edge is in a real film's gap isn't settled.", "check_against_measurements": "We found no measured level of an identified defect in an amorphous nitride. In HSE06, eleven vertical levels in amorphous oxides were 0.9 eV from measured absorption, photoemission and detrapping energies (root mean square), which misses our bar of 0.6, though an absorption also has the attraction that these leave out. The error in a change was 1.2 eV, against 2.1 for predicting none. HSE06's thermodynamic levels in two silicate glasses failed against redox potentials in melts: under 80% of pairs were in order, and changes were worse than predicting none. A melt compensates each charge and these cells don't, and the errors follow the defect's charge, by about 1 eV for each unit.", "definitions": "A level is the Fermi level at which two relaxed charges are equal in energy, whatever barrier lies between them. A vertical level keeps the atoms of its first charge, and has no attraction between electron and hole. Each method's edges are its own highest filled and lowest empty levels of the same cell with nothing added. They can be tail states, and they and the film's own traps can lie on the miscoordinated atoms that a fast quench leaves. U is the level at which a charge gains an electron less that at which it loses one. It is given only at sites where every carrier is on or beside the defect, and the spin on the Mo changes in both steps with no bond between anions made or broken, so its mean needn't be the difference of the mean levels. A carrier counts as spread if under about half of it lies in a sphere of 15 atoms' volume. So small a cell can't hold a shallow, hydrogen-like state. A state with no unpaired electron is spin-restricted. Each method has its own state of each charge, which is the lowest that it found, except that one with a spread carrier has to be 0.7 eV lower to count, and one with a carrier trapped elsewhere 0.5 eV. Charges that weren't tried can be lower, as the film itself can trap further carriers. A bond is any contact within 0.45 Å of the covalent radii's sum that no third atom bridges at over 80°. Formation energies have the Fermi level at the method's own valence edge, and exchange atoms with bcc Mo and Si. They leave out what the glass itself gained, where undoing the defect shows a gain. If the Mo held all the change, its formal valence would be the charge plus 4.", "charges_tried": ["+2", "+1", "0", "−1"], "sites": 6, "levels": [{"charges": "+2/+1", "above_valence_edge_in_hse06_ev": {"mean": 0.36, "standard_deviation": 0.34, "sites": 6}, "below_conduction_edge_in_hse06_ev": {"mean": 4.33, "standard_deviation": 0.3, "sites": 6}, "above_valence_edge_by_site_in_hse06_ev": [0.6, 0.51, 0.04, 0.79, -0.08, 0.28], "above_valence_edge_where_all_carriers_are_on_or_beside_the_defect_in_hse06_ev": {"mean": 0.42, "standard_deviation": 0.34, "sites": 5}, "above_valence_edge_in_r2scan_ev": {"mean": -0.22, "standard_deviation": 0.51, "sites": 6}, "notes_on_hse06": ["At 1 of the 6 sites a carrier lies mainly on the film's atoms beyond the defect's first neighbours at charge +2, in a trap that the film has anyway or that the defect made.", "At 1 of the 6 sites it lies below the valence edge, so charge +2 is at best metastable."]}, {"charges": "+1/0", "above_valence_edge_in_hse06_ev": {"mean": 1.57, "standard_deviation": 0.48, "sites": 6}, "below_conduction_edge_in_hse06_ev": {"mean": 3.11, "standard_deviation": 0.41, "sites": 6}, "above_valence_edge_by_site_in_hse06_ev": [1.96, 2.16, 1.14, 1.91, 1.16, 1.11], "above_valence_edge_in_r2scan_ev": {"mean": 1.08, "standard_deviation": 0.46, "sites": 6}}, {"charges": "0/−1", "above_valence_edge_in_hse06_ev": {"mean": 3.23, "standard_deviation": 0.39, "sites": 6}, "below_conduction_edge_in_hse06_ev": {"mean": 1.45, "standard_deviation": 0.31, "sites": 6}, "above_valence_edge_by_site_in_hse06_ev": [3.32, 3.71, 2.52, 3.36, 3.33, 3.17], "above_valence_edge_in_r2scan_ev": {"mean": 2.66, "standard_deviation": 0.38, "sites": 6}}], "vertical_levels": [{"from_charge": "+2", "to_charge": "+1", "above_valence_edge_in_hse06_ev": {"mean": 1.56, "standard_deviation": 0.48, "sites": 5}, "below_conduction_edge_in_hse06_ev": {"mean": 3.21, "standard_deviation": 0.54, "sites": 5}, "above_valence_edge_by_site_in_hse06_ev": [1.46, 1.21, null, 2.05, 1.01, 2.07], "notes_on_hse06": ["At 1 of the 6 sites there is no value, as a carrier lay away from the defect, the orbital nearest the gap wasn't the defect's, the changed state wasn't found on it, or a calculation failed. The mean leaves such sites out."]}, {"from_charge": "+1", "to_charge": "+2", "above_valence_edge_in_hse06_ev": {"mean": -0.3, "standard_deviation": 0.16, "sites": 3}, "below_conduction_edge_in_hse06_ev": {"mean": 5.15, "standard_deviation": 0.29, "sites": 3}, "above_valence_edge_by_site_in_hse06_ev": [-0.22, -0.19, null, -0.49, null, null], "notes_on_hse06": ["At 3 of the 6 sites it lies within the valence band.", "At 3 of the 6 sites there is no value, as a carrier lay away from the defect, the orbital nearest the gap wasn't the defect's, the changed state wasn't found on it, or a calculation failed. The mean leaves such sites out."]}, {"from_charge": "+1", "to_charge": "0", "above_valence_edge_in_hse06_ev": {"mean": 2.55, "standard_deviation": 0.58, "sites": 6}, "below_conduction_edge_in_hse06_ev": {"mean": 2.14, "standard_deviation": 0.48, "sites": 6}, "above_valence_edge_by_site_in_hse06_ev": [2.83, 2.93, 2.0, 3.37, 2.15, 2.0]}, {"from_charge": "0", "to_charge": "+1", "above_valence_edge_in_hse06_ev": {"mean": 0.63, "standard_deviation": 0.54, "sites": 6}, "below_conduction_edge_in_hse06_ev": {"mean": 4.05, "standard_deviation": 0.46, "sites": 6}, "above_valence_edge_by_site_in_hse06_ev": [1.08, 1.41, 0.14, 0.8, 0.12, 0.26]}, {"from_charge": "0", "to_charge": "−1", "above_valence_edge_in_hse06_ev": {"mean": 4.29, "standard_deviation": 0.41, "sites": 6}, "below_conduction_edge_in_hse06_ev": {"mean": 0.4, "standard_deviation": 0.3, "sites": 6}, "above_valence_edge_by_site_in_hse06_ev": [4.45, 4.47, 3.51, 4.17, 4.62, 4.5]}, {"from_charge": "−1", "to_charge": "0", "above_valence_edge_in_hse06_ev": {"mean": 2.16, "standard_deviation": 0.48, "sites": 6}, "below_conduction_edge_in_hse06_ev": {"mean": 2.52, "standard_deviation": 0.43, "sites": 6}, "above_valence_edge_by_site_in_hse06_ev": [2.2, 2.88, 1.51, 2.48, 1.93, 1.97]}], "u_by_charge_in_hse06_ev": {"+1": {"mean": 1.24, "standard_deviation": 0.3, "sites": 5}, "0": {"mean": 1.66, "standard_deviation": 0.36, "sites": 6}}, "states_in_hse06": [{"charge": "+2", "sites_by_where_its_carriers_lie": {"on or beside the defect": 5, "some trapped elsewhere in the film": 1}, "sites_where_it_is_the_lowest_of_the_charges_tried_somewhere_in_the_gap": 5, "sites_by_unpaired_electrons": {"0": 5, "2": 1}, "sites_by_element_with_most_spin": {"N": 1}, "the_guests_spin_and_bonds_are_of": "the 5 of these sites with no carrier elsewhere", "bonds_of_the_added_Mo": {"N": {"mean_number": 2.8, "mean_length_angstrom": 1.86}, "O": {"mean_number": 1.4, "mean_length_angstrom": 1.81}}, "formation_energy_in_r2scan_ev": {"mean": 3.65, "standard_deviation": 0.98, "sites": 6}}, {"charge": "+1", "sites_by_where_its_carriers_lie": {"on or beside the defect": 6}, "sites_where_it_is_the_lowest_of_the_charges_tried_somewhere_in_the_gap": 6, "sites_by_unpaired_electrons": {"1": 6}, "sites_by_element_with_most_spin": {"Mo": 6}, "spin_on_the_added_Mo_where_the_state_has_unpaired_electrons": {"mean": 0.77, "standard_deviation": 0.04, "sites": 6}, "bonds_of_the_added_Mo": {"N": {"mean_number": 2.8, "mean_length_angstrom": 1.9}, "O": {"mean_number": 1.7, "mean_length_angstrom": 1.96}}, "formation_energy_in_r2scan_ev": {"mean": 3.43, "standard_deviation": 0.75, "sites": 6}}, {"charge": "0", "sites_by_where_its_carriers_lie": {"on or beside the defect": 6}, "sites_where_it_is_the_lowest_of_the_charges_tried_somewhere_in_the_gap": 6, "sites_by_unpaired_electrons": {"2": 6}, "sites_by_element_with_most_spin": {"Mo": 6}, "spin_on_the_added_Mo_where_the_state_has_unpaired_electrons": {"mean": 1.53, "standard_deviation": 0.07, "sites": 6}, "bonds_of_the_added_Mo": {"N": {"mean_number": 2.8, "mean_length_angstrom": 1.96}, "O": {"mean_number": 1.7, "mean_length_angstrom": 2.04}}, "formation_energy_in_r2scan_ev": {"mean": 4.52, "standard_deviation": 0.76, "sites": 6}}, {"charge": "−1", "sites_by_where_its_carriers_lie": {"on or beside the defect": 6}, "sites_where_it_is_the_lowest_of_the_charges_tried_somewhere_in_the_gap": 6, "sites_by_unpaired_electrons": {"3": 4, "1": 2}, "sites_by_element_with_most_spin": {"Mo": 6}, "spin_on_the_added_Mo_where_the_state_has_unpaired_electrons": {"mean": 1.79, "standard_deviation": 0.79, "sites": 6}, "bonds_of_the_added_Mo": {"N": {"mean_number": 3.0, "mean_length_angstrom": 2.05}, "O": {"mean_number": 1.5, "mean_length_angstrom": 2.05}}, "formation_energy_in_r2scan_ev": {"mean": 7.17, "standard_deviation": 0.98, "sites": 6}}], "film": {"cells": 6, "atoms_in_a_cell": {"N": 44, "O": 22, "Si": 44}, "atoms_of_all_its_cells_by_number_of_bonds_in_r2scan": {"N": {"2": 3, "3": 257, "4": 4}, "O": {"2": 128, "3": 4}, "Si": {"4": 259, "5": 5}}, "density_in_r2scan_rvv10_g_per_cm3": 2.84, "static_dielectric_constant_in_r2scan": 6.31, "electronic_dielectric_constant_in_r2scan": 3.33, "gap_in_hse06_ev": 4.68, "gap_in_r2scan_ev": 3.73, "cells_found_to_trap_one_hole_stably_with_nothing_added_in_hse06": "6 of 6", "level_of_that_hole_above_valence_edge_in_hse06_ev": {"mean": 0.44, "standard_deviation": 0.3, "sites": 6}, "cells_found_to_trap_one_electron_stably_with_nothing_added_in_hse06": "6 of 6", "level_of_that_electron_above_valence_edge_in_hse06_ev": {"mean": 3.75, "standard_deviation": 0.5, "sites": 6}}, "run_times": ["a batch of r²SCAN relaxations in our DFT code, 90 runs (110 atoms): 11 to 1,034 s each on 16 vCPUs (AMD EPYC).", "a batch of r²SCAN single points in our DFT code, 6 runs (110 atoms): 8 to 13 s each on 16 vCPUs (AMD EPYC).", "a batch of HSE06 relaxations in our DFT code, 37 runs (110 atoms): 56 to 785 s each on 16 vCPUs (AMD EPYC).", "a batch of HSE06 single points in our DFT code, 12 runs (110 atoms): 23 to 1,091 s each on 16 vCPUs (AMD EPYC)."]}